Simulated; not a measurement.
{"reaction": "SiCl3(NSi2H6) → SiCl3 + NSi2H6", "what": "Loss of NSi2H6 from trichloro(disilylamino)silane as a radical, in the gas", "ligands": {"NSi2H6": "disilylamido"}, "about": "Each species is calculated as one uncharged molecule in vacuum, in its lowest form found, whatever its form in a real solid, liquid or vapour. Molecules are chosen to fill series, and some have never been made.", "series": ["Loss of NSi2H6 from MCl3(NSi2H6) as a radical, in the gas", "Loss of X from SiCl3X as a radical, in the gas", "Loss of NSi2H6 from Si(NSi2H6)Z3 as a radical, in the gas"], "method": {"program": "The DFT code, in Gaussian basis sets, with all electrons and scalar relativity (X2C).", "structures": "Shapes, conformers and spins were searched with the learned potential OrbMol-v2. The lowest few of each spin were then relaxed in PBE0-D3(BJ), which also gave the harmonic vibrations. That used x2c-TZVPPall on C and H, and the energies' basis on other atoms.", "energies": "Single points on those structures, each with a search for lower electronic states, in x2c-TZVPPall (quadruple zeta from K on) with added diffuse functions, and with no counterpoise correction. Open shells are unrestricted, and so is a singlet where that lowers it. Each species has the spin that is lowest in ωB97M-V, which is the main method. ωB97M(2) is a double hybrid.", "CCSD(T)": "On restricted Hartree–Fock orbitals, in x2c-TZVPPall, plus MP2's change on going to x2c-QZVPPall with added diffuse functions. Hf to Hg instead have cc-pwCVTZ-PP and cc-pwCVQZ-PP, with core potentials. The valence is correlated, with any shells just under it, and the rest is frozen. It isn't extrapolated to a complete basis.", "thermal_terms": "An ideal gas at 1 bar, of rigid rotors with PBE0-D3(BJ)'s unscaled harmonic vibrations. The entropy of modes under about 100 cm⁻¹ is damped by Grimme's formula. Only one conformer counts, so entropies and free energies of floppy molecules are rough. All the methods share these terms, and the spin–orbit shift.", "charges_and_bond_orders": "Intrinsic charges and spin populations come from the DFT code's own form of intrinsic atomic orbitals, and bond orders are Wiberg–Mayer indices in similar orbitals.", "spin_orbit_coupling": "Only degenerate radicals' first-order lowering is counted, from their PBE0 orbitals, or for a free atom from the DFT code's built-in PBE atom."}, "check_against_measurements": "This reaction counts as unchecked, as the check had too few cases like it. On 36 measured main-group bond enthalpies (nearly all to H, halogens or alkyls, and none of them to Ga or In), ωB97M-V is off by a mean of 10 kJ/mol (3.1%), and passes the marks that were set beforehand.", "check_of_the_search": "Of 139 random reactions that were searched again, with 2.5 times the effort and other random starts, 0 of 263 species and 2 of 32 saddles came out over 4 kJ/mol lower. The largest fall in a barrier was 41 kJ/mol (13%). The reaction enthalpies moved by a mean of 0.1 kJ/mol (0.04%). That leaves out 1 whose repeat hadn't ended.", "products_less_reactants": {"enthalpy_at_298_K_kJ_per_mol": {"ωB97M-V": 488.7, "PBE0-D3(BJ)": 462.2, "r²SCAN-D4": 443.7, "ωB97M(2)": 493.6, "CCSD(T)": 490.4}, "agreement": "The 5 values agree on its sign. They span 50 kJ/mol, or 10% of ωB97M-V's.", "its_parts_kJ_per_mol": {"ωB97M-V electronic energy": 500.7, "spin–orbit shift": 0.0, "PBE0-D3(BJ) zero-point energy": -14.7, "heating to 298 K": 2.8}, "PBE0-D3(BJ)_entropy_at_298_K_J_per_mol_K": 209, "ωB97M-V_Gibbs_energy_at_1_bar_kJ_per_mol": {"298 K": 426, "500 K": 384, "700 K": 343}, "D3(BJ)_dispersion's_part_of_PBE0's_value_kJ_per_mol": 21.6}, "the_broken_bond_in_PBE0-D3(BJ)": {"ligand": "NSi2H6", "distances_Å": {"Si–N": 1.691}, "bond_order": 0.86, "relaxed_force_constant_N_per_m": 450, "ligand's_intrinsic_charge_e": -0.34, "ligand's_Bader_charge_e": -0.75, "electronic_energy_to_part_the_unrelaxed_fragments_kJ_per_mol": 487, "their_relaxation_afterwards_kJ_per_mol": {"the rest": -1, "the ligand": -13}}, "ceilings_on_the_rate": {"method": "A rough ceiling, as no path was searched: the equilibrium constant, times the rate at which the two products would rejoin if every collision of hard spheres 5 Å across did so, and at most kT/h. A barrier to rejoining, a change of spin or the need to line up makes the real rate lower, perhaps by powers of ten. It's the forward rate alone, in the high-pressure limit, so a small molecule at a reactor's pressure can be far slower, and a surface far faster. The rates aren't checked against measurements, and an error of 10 kJ/mol changes one 8-fold at 300 °C. The methods share their entropies, whose error can be tenfold too, and isn't in the spread.", "200 °C": {"log10_of_the_rate_per_s": {"ωB97M-V": -33.3, "PBE0-D3(BJ)": -30.4, "r²SCAN-D4": -28.3, "ωB97M(2)": -33.8, "CCSD(T)": -33.5}, "spread_across_methods_in_powers_of_ten": 5.5, "in_ωB97M-V": {"set_by": "the products' parting", "ΔH_kJ_per_mol": 487, "log10_of_the_prefactor_of_exp(−ΔH/RT)_per_s": 20.5}}, "300 °C": {"log10_of_the_rate_per_s": {"ωB97M-V": -23.9, "PBE0-D3(BJ)": -21.5, "r²SCAN-D4": -19.8, "ωB97M(2)": -24.4, "CCSD(T)": -24.1}, "spread_across_methods_in_powers_of_ten": 4.5, "in_ωB97M-V": {"set_by": "the products' parting", "ΔH_kJ_per_mol": 486, "log10_of_the_prefactor_of_exp(−ΔH/RT)_per_s": 20.4}}, "400 °C": {"log10_of_the_rate_per_s": {"ωB97M-V": -17.4, "PBE0-D3(BJ)": -15.3, "r²SCAN-D4": -13.9, "ωB97M(2)": -17.8, "CCSD(T)": -17.5}, "spread_across_methods_in_powers_of_ten": 3.9, "in_ωB97M-V": {"set_by": "the products' parting", "ΔH_kJ_per_mol": 485, "log10_of_the_prefactor_of_exp(−ΔH/RT)_per_s": 20.3}}}, "species": [{"species": "SiCl3(NSi2H6)", "name": "trichloro(disilylamino)silane", "formula": "H6Cl3NSi3", "spin": "singlet", "starts_relaxed": {"by the learned potential": 16, "by DFT, until clearly higher": 1}, "in_PBE0-D3(BJ)": {"bonds_to_the_centre": [{"ligand": "Cl", "count": 3, "distances_Å": {"Si–Cl": 2.036}, "bond_order": 0.88, "relaxed_force_constant_N_per_m": 289, "ligand's_intrinsic_charge_e": -0.29}, {"ligand": "NSi2H6", "count": 1, "distances_Å": {"Si–N": 1.691}, "bond_order": 0.86, "relaxed_force_constant_N_per_m": 450, "ligand's_intrinsic_charge_e": -0.34}], "angles_degrees": {"Cl–Si–Cl": [107, 108, 109], "Cl–Si–N": [109, 112]}, "centre's_charge_e": {"intrinsic": 1.24, "Bader": 3.02}, "dipole_moment_D": 1.51, "highest_filled_level_eV": -8.28, "orbital_gap_eV": 7.66, "zero_point_energy_kJ_per_mol": 166.6, "entropy_at_298_K_J_per_mol_K": 436, "strongest_harmonic_infrared_bands_[cm⁻¹,km/mol]": [[600, 244], [917, 683], [979, 264], [1058, 277], [2244, 254]], "atoms_Å": "Si 0.000 0.000 0.000; Cl -1.591 -0.382 -1.212; Cl 1.673 0.136 -1.152; Cl -0.277 1.816 0.877; Si 1.406 -1.208 2.341; N 0.124 -1.239 1.145; Si -0.985 -2.592 1.208; H 2.212 0.013 2.105; H 2.257 -2.414 2.202; H 0.825 -1.179 3.704; H -2.373 -2.144 1.465; H -0.511 -3.420 2.348; H -0.937 -3.391 -0.038"}}, {"species": "SiCl3", "name": "silicon trichloride", "formula": "Cl3Si", "spin": "doublet", "⟨S²⟩_in_ωB97M-V": 0.752, "starts_relaxed": {"by the learned potential": 16, "by DFT, until clearly higher": 3}, "in_PBE0-D3(BJ)": {"bonds_to_the_centre": [{"ligand": "Cl", "count": 3, "distances_Å": {"Si–Cl": 2.043}, "bond_order": 0.97, "relaxed_force_constant_N_per_m": 277, "ligand's_intrinsic_charge_e": -0.28}], "angles_degrees": {"Cl–Si–Cl": [109]}, "centre's_charge_e": {"intrinsic": 0.83, "Bader": 2.2}, "centre's_intrinsic_spin_population": 0.73, "dipole_moment_D": 0.56, "highest_filled_level_eV": -7.11, "orbital_gap_eV": 3.62, "zero_point_energy_kJ_per_mol": 13.2, "entropy_at_298_K_J_per_mol_K": 320, "strongest_harmonic_infrared_bands_[cm⁻¹,km/mol]": [[162, 2], [237, 5], [470, 19], [586, 336]], "atoms_Å": "Si 0.000 0.000 0.000; Cl 1.492 -1.090 -0.872; Cl 0.584 1.951 0.158; Cl -0.384 -0.747 1.862"}}, {"species": "NSi2H6", "name": "disilylaminyl radical", "formula": "H6NSi2", "smiles": "[SiH3][N][SiH3]", "spin": "doublet", "⟨S²⟩_in_ωB97M-V": 0.754}], "run_times": ["search over shapes, conformers and spins, with the learned potential OrbMol-v2, 3 runs (4 to 13 atoms): 11 to 40 s each on 4 vCPUs (AMD EPYC).", "PBE0-D3(BJ) relaxations and vibrations, in the DFT code (13 atoms): 162 s on 8 vCPUs (AMD EPYC).", "single points in four functionals, with PBE0's charges and bond orders, in the DFT code (13 atoms): 88 s on 8 vCPUs (AMD EPYC).", "PBE0-D3(BJ) relaxations and vibrations, in the DFT code, 2 runs (4 to 9 atoms): 34 to 69 s each on 4 vCPUs (AMD EPYC).", "single points in four functionals, with PBE0's charges and bond orders, in the DFT code, 2 runs (4 to 9 atoms): 15 to 33 s each on 4 vCPUs (AMD EPYC).", "CCSD(T) in a triple-zeta basis, and MP2 in a quadruple-zeta one, in the DFT code (13 atoms): 116 s on 16 vCPUs (AMD EPYC).", "CCSD(T) in a triple-zeta basis, and MP2 in a quadruple-zeta one, in the DFT code, 2 runs (4 to 9 atoms): 19 to 49 s each on 8 vCPUs (AMD EPYC).", "PBE0-D3(BJ) single points of the two unrelaxed fragments, in the DFT code (9 atoms): 11 s on 4 vCPUs (AMD EPYC)."]}